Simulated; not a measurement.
{"formula": "Ag2TeS", "space_group": "C2", "property": "optical response and colour of a metal", "method": {"name": "r²SCAN", "program": "dft", "known_error": "In our tests on 21 metals, its reflectance near 633 nm missed the measured one by 4 percentage points in the median, but by 19 to 28 in copper, TiN and AuAl₂, and in an earlier test by 38 in VN."}, "notes": ["The spectrum is that of independent particles, without local fields or spin–orbit coupling. The free electrons' damping isn't calculated, but taken as 0.1 eV. The transitions between bands are smeared by 0.1 eV, and their lifetimes, which would smooth peaks and dips, are left out.", "A reflectance is a flat surface's at normal incidence, and the colour is that of its mirror reflection in daylight. They and ε are means over polarisations. The film is free-standing and has that mean ε, and the sunlight is AM1.5G. The sphere is far smaller than the wavelength, and a value for a range is a mean over photon energy.", "r²SCAN puts the filled d bands of Ag too high, so any transitions from them begin too low, in a true metal by some tenths of an eV.", "The lowest plasmon is taken as the first energy at which ε₁ rises through zero with an ε₂ under 2, or under 5 if that zero is sharp. The strongest peak of energy loss can lie far higher. Over 8 eV ε₁ often grazes zero, so the plasmon can be many eV wide, and another zero could have counted. Its energy hasn't been tested against measurement."], "values": {"unscreened_plasma_energy_of_free_electrons_eV": 4.18, "least_unscreened_plasma_energy_over_polarisations_eV": 2.58, "polarisation_of_plasmon_and_onset": "in the direction in which the crystal conducts best", "lowest_plasmon_eV": 14.98, "interband_onset_eV": null, "reflectance_percent": {"450 nm": 41, "550 nm": 54, "633 nm": 55, "650 nm": 56}, "permittivity_at_633_nm": {"ε1": -2.1, "ε2": 11}, "interband_ε2": {"0.5 eV": 51, "0.75 eV": 16, "1 eV": 12, "1.25 eV": 16, "1.5 eV": 12, "2 eV": 11, "3 eV": 3.2, "5 eV": 8.1}, "plasmonic_quality_−ε1/ε2_at_633_nm": 0.2, "colour_CIELAB": {"L*": 78, "a*": -5, "b*": 13, "C*": 14}, "sunlight_absorbed_by_an_opaque_piece_percent": 46, "daylight_through_a_10_nm_film_percent": 43, "width_of_hyperbolic_range_eV": 0.42, "absorption_of_a_small_sphere_in_water_um2_per_um3": {"400 to 700 nm": 35, "700 to 1350 nm": 5.2}, "mean_interband_ε2_from_800_to_2500_nm": 17}, "structure": {"cell": {"a": 6.482, "b": 4.498, "c": 6.68, "beta": 106.65}, "sites": [["Ag", "4c", 0.2472, 0, 0.2754], ["Te", "2a", 0, 0.3921, 0], ["S", "2b", 0, 0.1455, 0.5]], "relaxed_in": "r²SCAN", "starting_structure": "a calculated one from the Alexandria database"}, "ground_state": {"method": "r²SCAN", "program": "dft", "energy_above_hull_meV_per_atom": 58, "magnetic_order": "none"}, "notes_on_the_results": {"notes": ["The free electrons' plasma energy is 4.18 eV (6.1 at 37° from c, 2.9 at 53° from a and 2.6 along b). The plasmon is given for light polarised in the direction in which the crystal conducts best. That polarisation's ε₁ first rises through zero at 3.34 eV, but with an ε₂ of 3.0 that is too damped to count as a plasmon. With such a loss a zero counts only if its width is under a fifth of its energy, and this one's width is 1.19 eV. The lowest zero that is sharp, or has little loss, is the plasmon at 14.98 eV.", "Up to 8 eV, the mean ε₂ of the transitions between bands has local peaks of 67 at 0.4 eV, 17 at 1.3 eV and 9.2 at 5.3 eV. For light polarised in the direction in which the crystal conducts best, the ε₂ of the transitions between bands is already over 1 at 0.3 eV, the lowest energy that is looked at, so no onset is given. A clear window, in which it stays under 1 just above the plasmon, is looked for only where the plasmon lies under 5 eV.", "At 633 nm, by axis, ε is −11 + 5.1i at 22° from a, 1.9 + 18i at 38° from c and 2.4 + 9.5i along b. Depending on the polarisation, the reflectance runs from 37 to 79%, a contrast of 42 points.", "Between 0.5 and 5 eV, a small sphere of it in water absorbs with its most prominent peak at 2.69 eV, where its cross-section for each volume is 65 μm² per μm³ and ε is −3.2 + 2.4i for the polarisation that absorbs most. The sphere's plasmon needs ε₁ near −3.5 and a small ε₂.", "From 0.81 eV to 1.23 eV the crystal is hyperbolic: ε₁ is negative for one polarisation and positive for another, and in both larger in size than ε₂. The loss matters least at 1.04 eV, where ε is −53 + 17i at 34° from a and 14 + 9.5i at 51° from c. Its lower end is set by the positive ε₁, and just beyond it ε is 7.2 + 7.5i at 52° from c. Its upper end is set by the positive ε₁, and just beyond it ε is 18 + 18i at 48° from c."]}, "run_times": {"this_property": ["r²SCAN single point with independent-particle optics (4 atoms, 720 k-points, 180-point k-mesh for the optics, 58 bands, k·p interpolation between the k-points): 73 s on 4 vCPUs (Intel Xeon)."]}}